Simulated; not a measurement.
{"formula": "CaZrRuO6", "space_group": "P-31c", "property": "Bader charges", "method": {"name": "r²SCAN, with Bader's analysis of the density", "program": "our DFT code", "known_error": "In our tests on over 100 crystals, our DFT code's and VASP's mean charges of an element differed by 0.01 e in the median, and by about 0.3 e at most, in perchlorates, where our DFT code's match a calculation with all the electrons."}, "notes": ["A Bader charge is not an oxidation state: in a salt it's usually smaller, and in an alloy it also counts how the atoms share the space.", "Our own script averages the atoms' charges, and gives any maximum of the density on a bond between two like atoms of a non-metal or metalloid to those atoms.", "Electrons between the atoms, as in an electride, count as an atom's unless the density has a maximum there.", "The remaining notes are on the crystal's structure and ground state.", "Without a U, r²SCAN can turn an insulating oxide or halide with moments into a metal.", "r²SCAN can give a metal moments that are too large, or that the real one lacks, and can choose the wrong order."], "caution": "The crystal's structure or ground state is in some doubt; see the notes after the results.", "values": {"mean_charges_e": {"Ca": 1.66, "Zr": 2.65, "Ru": 2.26, "O": -1.1}, "mean_basin_volumes_Å3": {"Ca": 12.2, "Zr": 10.2, "Ru": 9.3, "O": 14.5}}, "structure": {"cell": {"a": 5.305, "c": 9.761}, "sites": [["Ca", "2b", 0, 0, 0], ["Zr", "2c", "1/3", "2/3", 0.25], ["Ru", "2d", "2/3", "1/3", 0.25], ["O", "12i", 0.0246, 0.3764, 0.6404]], "relaxed_in": "r²SCAN", "starting_structure": "a calculated one from the Alexandria database"}, "ground_state": {"method": "r²SCAN", "program": "our DFT code", "energy_above_hull_meV_per_atom": 120, "magnetic_order": "ferromagnetic"}, "notes_on_the_results": {"notes": ["The remaining notes are on the crystal's structure and ground state.", "The Ru ions lie on a symmetry axis and, by a rough count from the net moment, may have their d level partly filled. Uniform strains that split it led to no clearly lower state, but no run started from a Jahn–Teller distortion that alternates from ion to ion. So r²SCAN could have missed a gap that needs such a distortion, or an order of the orbitals or charges.", "The ground state leaves out spin–orbit coupling, which is strong on Ru, and can change or remove the moments, and with them the order and any gap."]}, "run_times": {"this_property": ["Our DFT code, r²SCAN single point with Bader charges (18 atoms, 600 k-points, spin-polarised): 35 s on 16 vCPUs (AMD EPYC)."]}}